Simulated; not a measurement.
{"formula": "Cu2Ga2SeS3", "space_group": "C2", "property": "infrared spectrum", "method": {"name": "r²SCAN, from the harmonic vibrations at Γ and the Born charges", "program": "dft", "known_error": "In our tests of r²SCAN on 200 measured infrared and Raman lines of 41 crystals, half of the frequencies were within 1.6% and nine in ten within 7%, soft ones worst, but no intensity was compared with a measurement."}, "notes": ["By symmetry, the optical modes are 10A + 11B, seen in both Raman and infrared spectra.", "The lines are at their harmonic, transverse frequencies. Stability away from Γ wasn't calculated. Only some are described one by one, mostly the strongest. Intensities are areas, averaged over directions and for a mole of the formula as it's written. A relative one has the largest as 100. Brackets give the direction of the field that is absorbed. Only the main shares of the kinetic energy are given. A line with no motion named may still stretch bonds.", "The remaining notes are on the crystal's structure and ground state.", "r²SCAN puts Cu's and Ag's filled d levels too high, so such a compound's gap is typically 0.6 to 1.1 eV too narrow, and can close."], "values": {"infrared_active_lines": 21, "strongest_line_cm-1": 350, "its_intensity_km_per_mol": 370, "total_intensity_km_per_mol": 1786, "highest_polar_longitudinal_frequency_cm-1": 377, "lines": [{"frequency_cm-1": 75, "symmetry": "B (⊥ b)", "relative_intensity": 0, "raman_active": true, "kinetic_energy": "Cu 68%"}, {"frequency_cm-1": 241, "symmetry": "B (⊥ b)", "relative_intensity": 65, "raman_active": true, "kinetic_energy": "Se 49%, Ga 37%"}, {"frequency_cm-1": 267, "symmetry": "A (∥ b)", "relative_intensity": 34, "raman_active": true, "kinetic_energy": "S 80%, Cu 16%", "motion": "stretches Cu–S"}, {"frequency_cm-1": 268, "symmetry": "B (⊥ b)", "relative_intensity": 25, "raman_active": true, "kinetic_energy": "S 71%", "motion": "stretches Cu–S"}, {"frequency_cm-1": 287, "symmetry": "B (⊥ b)", "relative_intensity": 26, "raman_active": true, "kinetic_energy": "S 92%", "motion": "stretches Cu–S"}, {"frequency_cm-1": 312, "symmetry": "A (∥ b)", "relative_intensity": 33, "raman_active": true, "kinetic_energy": "S 83%, Ga 16%", "motion": "stretches Ga–S and Cu–S"}, {"frequency_cm-1": 322, "symmetry": "B (⊥ b)", "relative_intensity": 70, "raman_active": true, "kinetic_energy": "S 70%, Ga 28%", "motion": "stretches Ga–S"}, {"frequency_cm-1": 337, "symmetry": "A (∥ b)", "relative_intensity": 73, "raman_active": true, "kinetic_energy": "S 79%, Ga 20%", "motion": "stretches Ga–S"}, {"frequency_cm-1": 342, "symmetry": "B (⊥ b)", "relative_intensity": 19, "raman_active": true, "kinetic_energy": "S 94%", "motion": "stretches Ga–S"}, {"frequency_cm-1": 350, "symmetry": "B (⊥ b)", "relative_intensity": 100, "raman_active": true, "kinetic_energy": "S 82%, Ga 18%", "motion": "stretches Ga–S"}], "all_absorbing_lines_cm-1": [75, 82, 97, 103, 111, 118, 155, 168, 185, 192, 241, 241, 267, 268, 287, 312, 322, 337, 342, 345, 350], "their_relative_intensities": [0, 0, 2, 0, 0, 0, 2, 0, 16, 0, 14, 65, 34, 25, 26, 33, 70, 73, 19, 3, 100]}, "structure": {"cell": {"a": 11.927, "b": 5.38, "c": 5.398, "beta": 116.68}, "sites": [["Cu", "4c", 0.1324, 0, 0.868], ["Ga", "4c", 0.1267, 0.4803, 0.3825], ["Se", "2a", 0, 0.7442, 0], ["S", "2b", 0, 0.2351, 0.5], ["S", "4c", 0.2498, 0.2353, 0.2522]], "relaxed_in": "r²SCAN", "starting_structure": "a calculated one from the Open Quantum Materials Database"}, "ground_state": {"method": "r²SCAN", "program": "dft", "energy_above_hull_meV_per_atom": 5, "magnetic_order": "none"}, "notes_on_the_results": {"notes": ["The Born charges, as means over directions and each element's atoms, are 0.71 for Cu, 2.74 for Ga, −1.53 for Se and −1.79 for S."]}, "run_times": {"this_property": ["r²SCAN DFPT Γ-point phonons, permittivity and Born charges with their ground state (8 atoms, 128 k-points, 640-point k-mesh for the field's response in a reduced basis): 7.9 min on 16 vCPUs (AMD EPYC)."]}}